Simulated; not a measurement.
{"formula": "La3Fe", "space_group": "Cmcm", "property": "magnetic ground state among collinear orders", "method": {"name": "r²SCAN", "program": "dft", "known_error": "On metals of V to Ni other than oxides and halides in our tests, it told rightly whether a magnet has a net moment or is an antiferromagnet in 82 of 96, made strong magnets' net moments 14% too large on average, and gave moments to 13 of 22 that have no magnetic order. Its competing phases and elements may have used any of our builds. Put on one zero, their energies agreed within 0.13 meV per atom in nine of ten, but about one magnetic run in fifty ended in another state."}, "notes": ["The moments are spins alone, and a site's is that within a sphere whose radius is about 0.4 of its atom's shortest bond.", "A label such as La1 counts that element's sites, in the structure's order.", "r²SCAN puts the magnetic metals Cr, Fe and Co too low in energy beside many of their compounds, so one that has been made can seem unstable, most of all where that element is among its competing phases.", "Plain r²SCAN's moments in the antiferromagnetic metals that we tested were about right where the measured ones are large, but 1 to 2 μB too high where those are about 2 μB or less. Plain r²SCAN also gives moments, small or large, to many metals that have no magnetic order."], "caution": "Some of these results are doubtful; see the notes after them.", "structure": {"cell": {"a": 4.011, "b": 12.588, "c": 9.956}, "sites": [["La", "4c", 0, 0.0773, 0.25], ["La", "8f", 0, 0.3593, 0.0718], ["Fe", "4c", 0, 0.7513, 0.25]], "relaxed_in": "r²SCAN", "starting_structure": "a calculated one from the Alexandria database"}, "values": {"magnetic_order": "antiferromagnetic", "kind_of_order_is_decided_in_this_method": true, "net_moment_μB_per_formula_unit": 0.0, "site_moments_μB": {"La1": [0.2, -0.2], "La2": [0.14, -0.14], "Fe": [2.6, -2.6]}, "list_of_orders": [{"order": "the ground state's order (spins opposed in none of the Fe–Fe pairs at 3.96 Å, all at 5.35 Å and none at 6.66 Å)", "energy_meV_per_magnetic_atom": -36}, {"order": "spins opposed in none of the Fe–Fe pairs at 3.96 Å, half at 5.35 Å and none at 6.66 Å", "energy_meV_per_magnetic_atom": -32}, {"order": "spins opposed in none of the Fe–Fe pairs at 3.96 Å, all at 5.35 Å and half at 6.66 Å", "energy_meV_per_magnetic_atom": -16.6}, {"order": "spins opposed in none of the Fe–Fe pairs at 3.96 Å, all at 5.35 Å and all at 6.66 Å", "energy_meV_per_magnetic_atom": -6.9}, {"order": "parallel spins", "energy_meV_per_magnetic_atom": 0}, {"order": "spins opposed in all of the Fe–Fe pairs at 3.96 Å, half at 5.35 Å and half at 6.66 Å", "energy_meV_per_magnetic_atom": 82}]}, "ground_state": {"method": "r²SCAN", "program": "dft", "energy_above_hull_meV_per_atom": 159}, "notes_on_the_results": {"notes": ["By their coarse meshes of k-points, the list's energies can be several meV off.", "The crystal's relaxation began in space group P2_1/m with 8 atoms in the primitive cell, and ended within 0.03 Å of the higher symmetry of space group Cmcm.", "Another structure of this formula, one built by analogy with a form of La₃Ni, in space group Pnma, lies 9 meV per atom below the crystal.", "Spins are parallel out to 4.01 Å, and opposed in all of the Fe–Fe pairs at 5.37 Å and in none at 6.61 Å. The spins form alternating (001) layers, 5.0 Å apart.", "This is the lowest state found from nine collinear starts. The list's distances and energies, per Fe, are from rougher runs with fewer k-points, on the structure relaxed from parallel spins. With the two compared states relaxed and with the full k-points, this state lies 45 meV per Fe below parallel spins. The list leaves out further states, from +4.7 up."]}}